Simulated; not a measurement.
{"step": "COH* → CO* + H*", "face": "RuAl(100)", "about": "Part of a network of reactions for the thermal atomic layer deposition of RuAl on itself. The slab was cut from the crystal at rev-vdW-DF2's lattice (a = 2.993 Å), and is 8.8 Å thick, with its lowest 57% of atoms held and Al outermost. In rev-vdW-DF2 it had the lowest surface energy of 8 endings of 5 low-index faces that aren't polar, each in its smallest cell, at chemical potentials midway between those of the film's equilibria with its two neighbouring solids. In rev-vdW-DF2's tests of this slab with Cl, CO and an adatom, a finer k-mesh than the energies' moved an energy of adsorption by up to 0.02 eV (0.9%), a wider cell (where the site was the same) by 0.02 eV (0.9%), and more held layers by 0.02 eV (1.2%), where the percentages are of those energies' mean size.", "method": "Plane-wave PAW DFT in our DFT code. rev-vdW-DF2 made the structures and vibrations, from starts that learned potentials proposed, and r²SCAN+rVV10, optB88-vdW and RPBE are single points on those structures. optB88-vdW is close kin to rev-vdW-DF2, so their agreement shows little, and RPBE has no dispersion, so it binds large fragments too weakly. A star marks what is adsorbed. Each fragment is alone in its cell on a clean face, where a film that grows is crowded and rough. Energies are electronic, with no zero-point energy unless they say so. The slab is Al48Ru36, with its lowest 48 atoms held, in a cell of 1.07 nm² by 25 Å, with a dipole correction. Its k-mesh is 2×2 shifted for structures and 3×3 for energies, which are extrapolated from a Gaussian smearing of 0.2 eV. Each energy had a search for lower electronic states. rev-vdW-DF2's also tested for a magnet, and the other methods have spin only where it found one. Wavenumbers are with the slab held still, so by the reduced mass the stretch of a bond to one of its atoms is too low, by up to about half where that atom is much the lighter. Reactants and products are each at their lowest found, and apart, from runs that aren't among those timed here. Atoms count as bonded within 1.22 times the sum of their covalent radii plus 0.1 Å, and hollows of different stacking aren't told apart.", "search": "The learned potential PET-MAD began 18 scans and 40 guesses with the bonds half made, and refined the lowest, which it also tried at 24 other places. Another learned potential climbed from 32 copies of the lowest tops. DFT tried 2 of the lowest paths, and a lower one may exist. Moves between sites and conformers are taken to be faster than the step. One calculator jumped between all these structures, which is the likely cause of any warning on its trajectory's energy.", "known_errors": ["Against 15 barriers of small molecules on Ru, Rh, Ir and NiAl, derived from measurements (three are those of functionals that match molecular beams, one of them RPBE), the mean absolute error was 0.41 eV (46% of the mean size) in rev-vdW-DF2, 0.50 (55%) in r²SCAN+rVV10, 0.35 (39%) in optB88-vdW and 0.16 (18%) in RPBE. On average rev-vdW-DF2 put the 7 from the gas 0.56 eV (77%) too low, the 5 splittings on the surface 0.29 eV (31%) too low and the 3 recombinations 0.28 eV (22%) too high. In rev-vdW-DF2, 29 differences between them of over 0.2 eV (0.87 on average) were 58% off, and 86% had the right sign. So rev-vdW-DF2 missed our pass mark (0.2 eV and 25%, with differences under 50% off and 85% right in sign). RPBE met it. Trends between faces are barely tested. No measured case had a halogen, a precursor or a large ligand, or was on Mo or a silicide.", "A random 162 steps were searched again on PET-MAD alone, about three times as hard and from another seed. In rev-vdW-DF2 its top was over 0.1 eV lower (about 14% of a typical barrier) in 24, and that much higher in 11. Only 10 of the lower ones were converged saddles that lead to the products, and those were at most 0.5 eV lower.", "As a test of the program alone, VASP made r²SCAN+rVV10 single points on the same structures for 1099 steps of smaller fragments without spin. Its barriers differed from our DFT code's by a mean 0.004 eV (0.6% of their mean size), and by at most 0.03."], "outcome": "The top is a saddle that was converged on DFT's forces, with a negative curvature along its mode. DFT relaxations from its two sides gave the structures before and after it. Those could stop at 0.05 eV/Å, so either may be a shelf and no true minimum.", "top_above_the_reactants_eV": {"rev-vdW-DF2": 0.86, "r²SCAN+rVV10": 0.91, "optB88-vdW": 0.92, "RPBE": 0.88, "range": "0.06 eV, 7% of their mean size (0.06 eV without RPBE)"}, "reaction_energy_eV": {"rev-vdW-DF2": -0.9, "r²SCAN+rVV10": -0.85, "optB88-vdW": -1.01, "RPBE": -1.25, "range": "0.40 eV, 40% of their mean size (0.16 eV without RPBE)", "signs": "agree"}, "rates": {"about": "By transition-state theory, at kT/h over the highest in free energy of the top and the two sides, with no tunnelling, diffusion or count of equivalent paths. Where two fragments meet, a constant is per site, and is to be multiplied by both coverages. The adsorbate's atoms vibrate harmonically on a rigid slab, with imaginary modes and those under 50 cm⁻¹ raised to that, which understates the entropy of what is loosely bound.", "°C": [200, 300, 400], "forward": {"rev-vdW-DF2_zero_point_change_to_the_top_eV": -0.16, "rev-vdW-DF2_prefactor_over_the_top_at_300_°C_per_s": "5.4e+12", "log10_rate_constant_per_s": {"rev-vdW-DF2": [5.3, 6.6, 7.5], "r²SCAN+rVV10": [4.7, 6.1, 7.2], "optB88-vdW": [4.7, 6.1, 7.1], "RPBE": [5.0, 6.4, 7.4], "range": [0.6, 0.5, 0.4], "range_without_RPBE": [0.6, 0.5, 0.4]}}, "backward": {"rev-vdW-DF2_zero_point_change_to_the_top_eV": -0.05, "rev-vdW-DF2_prefactor_over_the_top_at_300_°C_per_s": "2.9e+11", "log10_rate_constant_per_s": {"rev-vdW-DF2": [-6.8, -3.6, -1.4], "r²SCAN+rVV10": [-6.8, -3.6, -1.4], "optB88-vdW": [-8.5, -5.1, -2.6], "RPBE": [-10.7, -6.9, -4.1], "range": [3.9, 3.3, 2.7], "range_without_RPBE": [1.7, 1.5, 1.2]}}}, "in_rev-vdW-DF2": {"apart": {"COH*": "C to 3 Al and 1 Ru; O to 1 Al", "CO*": "C to 1 Al", "H*": "H to 1 Al"}, "along_the_path": {"before": {"eV_against_the_top_on_the_structures_mesh": -0.71, "parting_O2–H3_Å": 0.98, "bonded": "C to 3 Al and 1 Ru; O to 1 Al"}, "top": {"eV_against_the_top_on_the_structures_mesh": 0.0, "parting_O2–H3_Å": 1.29, "bonded": "C to 4 Al and 1 Ru; O to 1 Al; H to 2 Al"}, "after": {"eV_against_the_top_on_the_structures_mesh": -1.39, "parting_O2–H3_Å": 2.62, "bonded": "C to 4 Al and 1 Ru; O to 1 Al; H to 1 Ru"}}, "at_the_top": {"bonds_to_the_slab_Å": {"C1–Al(s)": [2.03, 2.03, 2.36, 2.48], "C1–Ru(s)": [2.28], "O2–Al(s)": [1.91], "H3–Al(s)": [1.95, 2.0]}, "own_bonds_Å": {"C1–O2": 1.49}, "bader_charge_e": -2.3, "bader_charges_e": {"C1": -1.22, "O2": -1.12, "H3": 0.04}, "work_function_eV": {"clean": 3.36, "with_it": 3.86}, "d_band_centre_of_the_bonded_atoms_when_clean_eV": -1.24, "largest_move_of_a_slab_atom_Å": 0.22, "wavenumbers_cm-1": "1354i 219 274 345 425 479 793 1105 1171", "structure_Å": "C1 0.00 0.00 0.88; O2 -0.32 -1.26 1.60; H3 -1.31 -1.85 1.00; Ru(s) -0.17 -0.16 -1.38; Al(s) -0.59 1.82 0.18; Al(s) -2.27 -0.42 -0.03; Al(s) 0.37 -2.19 0.08; Al(s) 1.86 0.28 0.12"}}, "run_times": ["a search for a fragment's poses with the learned potential PET-MAD (87 atoms): 120 s on 16 vCPUs (AMD EPYC).", "a search for a step's saddles with the learned potential PET-MAD (87 atoms): 928 s on 16 vCPUs (AMD EPYC).", "rev-vdW-DF2 search for a saddle and its ends in our DFT code, with the learned potential PET-MAD choosing the steps (87 atoms): 733 s on 16 vCPUs (AMD EPYC).", "rev-vdW-DF2 relaxation of a slab in our DFT code (84 atoms): 28 s on 16 vCPUs (AMD EPYC).", "rev-vdW-DF2 single point on a slab in our DFT code, with a search for lower electronic states, 3 runs (84 to 87 atoms): 19 to 332 s each on 16 vCPUs (AMD EPYC).", "r²SCAN+rVV10 single point on a slab in our DFT code, with a search for lower electronic states, 2 runs (84 to 87 atoms): 89 to 169 s each on 16 vCPUs (AMD EPYC).", "optB88-vdW single point on a slab in our DFT code, with a search for lower electronic states, 2 runs (84 to 87 atoms): 42 to 55 s each on 16 vCPUs (AMD EPYC).", "RPBE single point on a slab in our DFT code, with a search for lower electronic states, 2 runs (84 to 87 atoms): 21 to 42 s each on 16 vCPUs (AMD EPYC).", "searches for saddles and their ends with a learned potential, and not DFT (87 atoms): 14 s on one shared H100.", "rev-vdW-DF2 force constants of an adsorbate by finite differences in our DFT code (87 atoms): 294 s on 16 vCPUs (AMD EPYC)."]}